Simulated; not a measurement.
{"formula": "NbNi3", "space_group": "Pmmn", "property": "orbital make-up of the electronic states", "method": {"name": "r²SCAN, with Löwdin's projections of the states", "program": "our DFT code", "known_error": "In our tests on 61 crystals, our DFT code and VASP agreed within 0.05 eV on a centre and 1 point on a share nine times in ten, but another choice of orbitals often changes a share by 10 to 60% of itself, and typically moves a centre by 0.1 eV, or by 0.3 for an early metal's d and 0.7 for a metal's p."}, "notes": ["Our DFT code projects the states on free atoms' orbitals, made orthogonal by Löwdin's method, and our own script averages over energy, so counts and shares are approximate.", "A shell's centre is the mean energy of the middle 80% of its filled states, over all its element's atoms, and its marks are the means around their 10% and 90% points. Its count includes its share of the bonds, so a formally empty shell has one too.", "Energies are from the Fermi level, and states are counted down to −12 eV, or −17 for Nb 4d. A shell may have gaps between its marks, so its centre is a mean and needn't be a level. Weight in a distant band can pull a mark far out, and the centre too.", "Densities of states are of both spins, and are converged to about 5%, except beside narrow peaks and in dips. Those at the Fermi level are averaged over about 0.1 eV, so beside a steep edge they take in its tail.", "The rest of the states lies in shells that aren't named, such as most elements' outer s, or in no orbital, as between the atoms. Most metals' empty p shells aren't projected on, so their neighbours' counts and shares take in part of that weight."], "structure": {"origin_choice": 2, "cell": {"a": 4.214, "b": 5.065, "c": 4.513}, "sites": [["Nb", "2a", 0.25, 0.25, 0.1507], ["Ni", "2b", 0.25, 0.75, 0.1837], ["Ni", "4e", 0.25, 0.001, 0.6584]], "relaxed_in": "r²SCAN", "starting_structure": "a measured one from the Crystallography Open Database"}, "values": {"filled_shells": {"Nb 4d": {"electrons_per_atom": 4.4, "centre_eV": -3.23, "lower_mark_eV": -5.2, "upper_mark_eV": -0.9}, "Ni 3d": {"electrons_per_atom": 8.8, "centre_eV": -2.22, "lower_mark_eV": -4.0, "upper_mark_eV": -0.8}}, "states_at_the_fermi_level_per_eV_per_atom": 0.63, "mean_states_per_eV_per_atom_in_ranges_from_the_fermi_level": {"−1.5 to 0 eV": 1.44, "−0.3 to 0 eV": 0.68, "0 to 0.3 eV": 0.55, "0 to 1.5 eV": 0.61}, "shares_at_the_fermi_level_percent": {"Ni 3d": 61, "Nb 4d": 25, "the rest": 14}, "states_at_the_fermi_level_per_eV_per_atom_of_its_element": {"Nb 4d": 0.64, "Ni 3d": 0.51}}, "ground_state": {"method": "r²SCAN", "program": "our DFT code", "energy_above_hull_meV_per_atom": 0, "magnetic_order": "none"}, "notes_on_the_results": {"notes": ["Within 1.5 eV of the Fermi level the density of states, per eV and atom and averaged over about 0.1 eV, is highest (2.53) at −1.20 eV. Within 1.5 eV of the Fermi level it is lowest (0.52) at +0.30 eV."]}, "run_times": {"this_property": ["Our DFT code, r²SCAN single point with density of states (8 atoms, 504 k-points, 3,120-point k-mesh for the density of states): 28 s on 16 vCPUs (Intel Xeon)."]}}